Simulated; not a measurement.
{"subject": "A step of wet etching: the Si–Ge bond of Si(OH)₃–Ge(GeH₃)₃, attacked in water by HO₂⁻, as an oxidant, with 3 further water molecules", "context": "The cluster is a free molecule that stands for one site of SiGe, with no lattice to hold it. The etchant is met in the SC-1 clean. Clusters and etchants are crossed systematically, so this needn't be a workable etch, and one step's rate isn't a film's etch rate.", "cluster_smiles": "O[Si:1](O)(O)[Ge:2]([GeH3])([GeH3])[GeH3]", "etchant_smiles": "[O-:3][OH:4]", "numbered_atoms": "1 is the centre, 2 leaves it, and 3 or an atom like it attacks, and parts from 4. Protons on N, O, S and halogens are free to move, so the names are of the starting forms.", "total_charge": -1, "method": {"search": "A learned potential (OrbMol-v2), with a correction for the solvent that we fitted to DFT, searched at random for the complexes, intermediates and saddles, with protons passing directly or by way of the other molecules. It kept only paths on which the named etchant breaks the named bond, though a water may bind the centre too, and which leave the cluster's other bonds whole. So an attack by another of the molecules, on another bond or on a capping group may be faster. Most of that search ran on a quicker network that we taught to copy the potential, which then refined the lowest. All structures are closed shells, so no path by way of radicals, or of the solid's own electrons and holes, was searched.", "structures_and_vibrations": "B3LYP-D4 in PySCF, in a C-PCM continuum of water with SMD's radii (but at least 2 Å for metals), then converged the lowest candidates, followed each saddle downhill to both its ends by relaxations in short steps, and gave the vibrations, by differences of its forces. Its basis is def2-SVP on H to F, and def2-TZVP on heavier atoms without the main groups' f functions, with diffuse functions on N, chalcogens and halogens. Every structure, vibration and energy here is from DFT or beyond. ", "energies": "Final energies are single points by PySCF, in the def2-TZVPD basis with density fitting, in SMD's continuum of water at 25 °C, with SMD18's radii for Br and I and at least 2 Å for each metal. Elements past Kr have def2's scalar-relativistic core potentials, and there is no other relativity, no spin–orbit coupling and no counterpoise correction. The second continuum is C-PCM, with 1.2 times the van der Waals radii (1.32 Å for H, and at least 2.4 Å for metals) and no surface tensions. The values in a vacuum are on the same structures. There most ions with two or more negative charges don't bind their last electrons, which only the basis holds in.", "charges_and_bond_orders": "Charges, Wiberg's bond orders (both in intrinsic atomic orbitals) and frontier levels are ωB97M-V's in SMD. Atoms are numbered by their lines in that point's own structure, and angles are in degrees.", "free_energies": "A free energy adds to each method's energy the zero-point and thermal terms of a rigid rotor and harmonic oscillator, with Grimme's free-rotor entropy for soft modes, at 1 mol/L. Each state is the lowest arrangement that was found for it, with no symmetry number or entropy of conformers, so values are for one bond. Changes of conformer and of hydrogen bonds, the moves of protons away from an intermediate's centre or within the reactants' and products' complexes, and a metal's uptake of water are all taken to be fast.", "barriers_and_rates": "The barrier is the largest rise in free energy along the path, from the separate reactants, their complex, or any intermediate that is reached before that rise's top. B3LYP-D4, with estimated thermal terms, judges which minima off the path are so reached. But where such a minimum seemed deep enough to raise the barrier, and its way in lay within about 30 kJ/mol of that top, ωB97M-V at 25 °C settles it for all methods. Every method's barrier is along the path that is lowest by ωB97M-V, which needn't be its own lowest. Rates are Eyring's, with no tunnelling or recrossing. The continuum is that of pure water at 25 °C at every temperature, which is a rough stand-in for a hot or concentrated bath, and its own entropy is counted in the energy. Bringing molecules together costs a gas's entropy here, so a barrier from the separate reactants probably grows too fast with temperature, by roughly 15 kJ/mol in 100 K, and these rates give no reliable activation energy."}, "known_errors": "These calculations missed their check against measurements, in every method. On 31 measured rates of molecules in water, ωB97M-V's barriers are 13 kJ/mol (17%) off on average, which is over a hundredfold in rate. It orders 49 of 53 clearly different pairs of molecules' rates rightly, but its differences are about as far off as the measured ones are large. Against 19 etch rates of Si, Ge and their compounds, each taken as one site's barrier, it's 27 kJ/mol (30%) off, and orders only 16 of 21 clear pairs rightly, so it doesn't predict selectivities. Its 22 activation energies are 30 kJ/mol (51%) too low on average. No molecule tested an oxidation, fluoride's attack on Si, or any bond of Si or Ge but Si–O, and nothing tested HfO₂, ZrO₂, a low-k film or any III–V compound but AlN. For bonds of Ge, ωB97M-V rightly makes SiGe slower than Si in TMAH, but with a barrier 40 kJ/mol (46%) too high. That of Ge in H₂O₂ is 57 (83%) too high, which wrongly makes it slower than Si there, though it really etches far faster. In our oxidations by peroxides, ωB97M-V is on average 14 kJ/mol (about 12% of the barrier) above CCSD(T) at 100 highest saddles whose O–O is over 1.7 Å, by up to 49, but on average level with it at 292 shorter ones. So a barrier with a long O–O is probably too high, and its choice between two mechanisms with unlike O–O lengths is unreliable. The products' complex is the lowest oxidised form that was found, which may lie further steps beyond the last saddle. In our own tests, three new searches in place of the one, with an earlier and less thorough way of following them up, moved 102 barriers by 4 kJ/mol (6%) on average, 13 of them by over 10, and by at most 26. Converging and vibrating the structures again in a triple-zeta basis on every atom moved 21 smaller cases' barriers by 1.2 kJ/mol (1.4%) on average, and by at most 4. The forces leave out the grid's response. Adding it, on a finer grid, moved 34 structures' free energies by 0.3 kJ/mol on average (0.4% of a typical barrier), and by at most 3.", "separate_reactants": {"about": "The zero of every level is the cluster alone at 1 mol/L, and the etchant together with its waters at 1 mol/L, each in the continuum. The etchant's waters are arranged as in a further search, for forms with fewer hydrogen bonds, whose softer vibrations lower the free energy. ", "cluster": {"centre": "Si2", "centre's_charge": 1.62, "centre's_neighbours": [{"atoms": "Si2–Ge5", "group": "Ge(Ge)(Ge)(Ge), which leaves", "length_ang": 2.38, "bond_order": 0.87, "charge": -0.26}, {"atoms": "Si2–O1", "group": "OH", "length_ang": 1.649, "bond_order": 0.74, "charge": -0.91, "hydrogen_bonds_accepted": 0, "angle_from_the_leaving_atom": 113}, {"atoms": "Si2–O3", "group": "OH", "length_ang": 1.649, "bond_order": 0.74, "charge": -0.91, "hydrogen_bonds_accepted": 0, "angle_from_the_leaving_atom": 112}, {"atoms": "Si2–O4", "group": "OH", "length_ang": 1.649, "bond_order": 0.74, "charge": -0.91, "hydrogen_bonds_accepted": 0, "angle_from_the_leaving_atom": 112}], "highest_filled_eV": -9.22, "lowest_empty_eV": 0.822}, "etchant_with_its_waters": {"molecules": "HO₂⁻ + 3 H₂O", "highest_filled_eV": -8.871, "imaginary_modes_counted_as_real_per_cm": ["54i"]}}, "mechanism": "oxidation in several steps", "lowest_path_found": [{"point": "the reactants' complex", "molecules": "Ge₄SiH₁₁O₃⁻ + H₂O₂ + 3 H₂O", "free_energy_at_25_C_kJ_per_mol": {"ωB97M-V": -6.9, "PBE0-D3(BJ)": -9.7, "r²SCAN-D4": -11.6, "LC-ωPBE-D3(BJ)": -1.9, "ωB97M-V in C-PCM": -10.9}, "energy_without_thermal_terms_by_ωB97M-V_kJ_per_mol": -88.0, "centre": "Si2", "centre's_charge": 1.6, "centre's_neighbours": [{"atoms": "Si2–Ge5", "group": "Ge(Ge)(Ge)(Ge), which leaves", "length_ang": 2.395, "bond_order": 0.8, "charge": -0.27}, {"atoms": "Si2–O1", "group": "OH", "length_ang": 1.654, "bond_order": 0.74, "charge": -0.94, "hydrogen_bonds_accepted": 0, "angle_from_the_leaving_atom": 109}, {"atoms": "Si2–O3", "group": "O", "length_ang": 1.604, "bond_order": 0.91, "charge": -1.03, "hydrogen_bonds_accepted": 3, "angle_from_the_leaving_atom": 110}, {"atoms": "Si2–O4", "group": "OH", "length_ang": 1.664, "bond_order": 0.71, "charge": -0.93, "hydrogen_bonds_accepted": 0, "angle_from_the_leaving_atom": 108}], "imaginary_modes_counted_as_real_per_cm": ["115i", "56i"]}, {"point": "saddle 1", "what": "Between the two ends of its descents, Si2–O9 forms.", "unstable_mode_per_cm": "125i", "that_mode_mostly_changes": ["Si2–O9"], "free_energy_at_25_C_kJ_per_mol": {"ωB97M-V": 27.6, "PBE0-D3(BJ)": 30.5, "r²SCAN-D4": 24.9, "LC-ωPBE-D3(BJ)": 37.8, "ωB97M-V in C-PCM": 22.8}, "energy_without_thermal_terms_by_ωB97M-V_kJ_per_mol": -55.4, "centre": "Si2", "centre's_charge": 1.59, "centre's_neighbours": [{"atoms": "Si2–Ge5", "group": "Ge(Ge)(Ge)(Ge), which leaves", "length_ang": 2.393, "bond_order": 0.81, "charge": -0.22}, {"atoms": "Si2–O1", "group": "OH", "length_ang": 1.678, "bond_order": 0.69, "charge": -0.89, "hydrogen_bonds_accepted": 1, "angle_from_the_leaving_atom": 115}, {"atoms": "Si2–O3", "group": "OH", "length_ang": 1.686, "bond_order": 0.67, "charge": -0.96, "hydrogen_bonds_accepted": 0, "angle_from_the_leaving_atom": 103}, {"atoms": "Si2–O4", "group": "OH", "length_ang": 1.657, "bond_order": 0.75, "charge": -0.92, "hydrogen_bonds_accepted": 0, "angle_from_the_leaving_atom": 119}, {"atoms": "Si2–O9", "group": "O(O)", "length_ang": 2.283, "bond_order": 0.24, "charge": -0.58, "hydrogen_bonds_accepted": 1, "angle_from_the_leaving_atom": 77}], "other_imaginary_modes_counted_as_real_per_cm": ["16i", "4i"]}, {"point": "intermediate 1", "what": "an adduct", "molecules": "Ge₄SiH₁₃O₅⁻ + 3 H₂O", "free_energy_at_25_C_kJ_per_mol": {"ωB97M-V": 4.2, "PBE0-D3(BJ)": 13.3, "r²SCAN-D4": 2.7, "LC-ωPBE-D3(BJ)": 17.7, "ωB97M-V in C-PCM": -2.4}, "energy_without_thermal_terms_by_ωB97M-V_kJ_per_mol": -80.3, "centre": "Si2", "centre's_charge": 1.6, "centre's_neighbours": [{"atoms": "Si2–Ge5", "group": "Ge(Ge)(Ge)(Ge), which leaves", "length_ang": 2.438, "bond_order": 0.75, "charge": -0.22}, {"atoms": "Si2–O1", "group": "OH", "length_ang": 1.742, "bond_order": 0.6, "charge": -0.95, "hydrogen_bonds_accepted": 0, "angle_from_the_leaving_atom": 88}, {"atoms": "Si2–O3", "group": "OH", "length_ang": 1.703, "bond_order": 0.65, "charge": -0.88, "hydrogen_bonds_accepted": 1, "angle_from_the_leaving_atom": 115}, {"atoms": "Si2–O4", "group": "OH", "length_ang": 1.691, "bond_order": 0.7, "charge": -0.92, "hydrogen_bonds_accepted": 0, "angle_from_the_leaving_atom": 131}, {"atoms": "Si2–O9", "group": "O(O)", "length_ang": 1.812, "bond_order": 0.51, "charge": -0.55, "hydrogen_bonds_accepted": 1, "angle_from_the_leaving_atom": 82}]}, {"point": "saddle 2", "what": "Between the two ends of its descents, Ge5–O9 forms, Si2–Ge5 breaks, O9–O10 breaks and H16 moves from O4 to O10.", "unstable_mode_per_cm": "308i", "that_mode_mostly_changes": ["O9–O10", "Ge5–O9"], "free_energy_at_25_C_kJ_per_mol": {"ωB97M-V": 18.8, "PBE0-D3(BJ)": 14.0, "r²SCAN-D4": -12.9, "LC-ωPBE-D3(BJ)": 46.9, "ωB97M-V in C-PCM": 4.2}, "energy_without_thermal_terms_by_ωB97M-V_kJ_per_mol": -61.1, "centre": "Si2", "centre's_charge": 1.71, "centre's_neighbours": [{"atoms": "Si2–Ge5", "group": "Ge(Ge)(Ge)(Ge), which leaves", "length_ang": 2.63, "bond_order": 0.51, "charge": -0.24}, {"atoms": "Si2–O1", "group": "OH", "length_ang": 1.694, "bond_order": 0.65, "charge": -0.88, "hydrogen_bonds_accepted": 1, "angle_from_the_leaving_atom": 90}, {"atoms": "Si2–O3", "group": "OH", "length_ang": 1.675, "bond_order": 0.7, "charge": -0.91, "hydrogen_bonds_accepted": 0, "angle_from_the_leaving_atom": 94}, {"atoms": "Si2–O4", "group": "OH", "length_ang": 1.696, "bond_order": 0.64, "charge": -0.91, "hydrogen_bonds_accepted": 1, "angle_from_the_leaving_atom": 166}, {"atoms": "Si2–O9", "group": "O(O)", "length_ang": 1.709, "bond_order": 0.66, "charge": -0.58, "hydrogen_bonds_accepted": 0, "angle_from_the_leaving_atom": 70}], "other_changing_bonds": [{"atoms": "Ge5–O9", "length_ang": 2.607, "bond_order": 0.13}, {"atoms": "O9–O10", "length_ang": 1.596, "bond_order": 0.85}]}, {"point": "the products' complex", "molecules": "Ge₄SiH₁₁O₄⁻ + 4 H₂O", "free_energy_at_25_C_kJ_per_mol": {"ωB97M-V": -443.1, "PBE0-D3(BJ)": -423.9, "r²SCAN-D4": -440.8, "LC-ωPBE-D3(BJ)": -430.8, "ωB97M-V in C-PCM": -440.6}, "energy_without_thermal_terms_by_ωB97M-V_kJ_per_mol": -535.2, "centre": "Si2", "centre's_charge": 1.84, "centre's_neighbours": [{"atoms": "Si2–Ge5", "group": "Ge(Ge)(Ge)(Ge)(O), which leaves", "length_ang": 3.165, "bond_order": 0, "charge": 0.44}, {"atoms": "Si2–O1", "group": "O(Ge)", "length_ang": 1.661, "bond_order": 0.69, "charge": -0.97, "hydrogen_bonds_accepted": 1}, {"atoms": "Si2–O3", "group": "OH", "length_ang": 1.653, "bond_order": 0.72, "charge": -0.94, "hydrogen_bonds_accepted": 0}, {"atoms": "Si2–O4", "group": "OH", "length_ang": 1.666, "bond_order": 0.7, "charge": -0.92, "hydrogen_bonds_accepted": 0}, {"atoms": "Si2–O9", "group": "O", "length_ang": 1.59, "bond_order": 0.95, "charge": -1.1, "hydrogen_bonds_accepted": 2}]}], "barrier": {"at_25_C_kJ_per_mol": {"ωB97M-V": 34.4, "PBE0-D3(BJ)": 40.2, "r²SCAN-D4": 36.5, "LC-ωPBE-D3(BJ)": 48.7, "ωB97M-V in C-PCM": 33.6}, "range_over_the_methods_kJ_per_mol": 15.1, "that_range_as_percent_of_ωB97M-V's_barrier": 44, "by_ωB97M-V_it_runs": "from the reactants' complex to saddle 1", "its_parts_by_ωB97M-V_kJ_per_mol": {"energy_in_a_vacuum": 32.6, "the_continuum": 0.0, "zero_point_energy": 0.4, "thermal_enthalpy": -2.5, "minus_T_times_entropy": 4.0}, "the_same_rise_by_the_structures'_B3LYP-D4_kJ_per_mol": 44.4}, "rates": [{"celsius": 25, "barrier_by_ωB97M-V_kJ_per_mol": 34.4, "log10_of_the_rate_per_second_with_1_mol_per_L_of_etchant": {"ωB97M-V": 6.8, "PBE0-D3(BJ)": 5.8, "r²SCAN-D4": 6.4, "LC-ωPBE-D3(BJ)": 4.3, "ωB97M-V in C-PCM": 6.9}, "log10_of_the_dilute_rate_constant_from_the_separate_reactants_by_ωB97M-V_L_per_mol_s": 8.0}, {"celsius": 80, "barrier_by_ωB97M-V_kJ_per_mol": 40.1, "log10_of_the_rate_per_second_with_1_mol_per_L_of_etchant": {"ωB97M-V": 6.9, "PBE0-D3(BJ)": 6.5, "r²SCAN-D4": 7.3, "LC-ωPBE-D3(BJ)": 4.1, "ωB97M-V in C-PCM": 7.7}}], "net_reaction": {"about": "That bond's reaction with the neutral reagent, between separate molecules in the continuum with no explicit water, each at 1 mol/L but for water, which is pure. The path's own products may differ from these, as by taking up water. Against eight measured equilibria, ωB97M-V's net reactions are 28 kJ/mol (109%) too favourable for the four in which HF replaces a borate's OH, and 6 (47%) off on average for the rest.", "smiles": "OO + O[Si](O)(O)[Ge]([GeH3])([GeH3])[GeH3] >> O + O[Si](O)(O)[O][Ge]([GeH3])([GeH3])[GeH3]", "free_energy_at_25_C_kJ_per_mol": {"ωB97M-V": -451.0, "PBE0-D3(BJ)": -430.0, "r²SCAN-D4": -442.6, "LC-ωPBE-D3(BJ)": -442.4, "ωB97M-V in C-PCM": -444.2}, "energy_without_thermal_terms_by_ωB97M-V_kJ_per_mol": -466.8}, "other_saddles_or_held_points": {"about": "These are the structures' own B3LYP-D4 energies, with no thermal terms, above the reactants' complex. None is on the paths above.", "list": [{"between": ["the products' complex", "an intermediate with the bond broken and a new group on the centre"], "is_a_saddle": true, "energy_kJ_per_mol": 19.4, "changing_bonds_ang": ["Ge–O 2.65", "O–O 1.63"]}, {"between": ["the products' complex", "an intermediate with the bond broken and a new group on the centre"], "is_a_saddle": true, "energy_kJ_per_mol": 21.8, "changing_bonds_ang": ["Ge–O 2.78", "O–O 1.59"]}, {"between": ["intermediate 1", "an intermediate with the bond broken and a new group on the centre"], "is_a_saddle": true, "energy_kJ_per_mol": 33.0, "changing_bonds_ang": ["Si–Ge 3.01"]}, {"between": ["an intermediate with the bond broken and a new group on the centre", "an adduct"], "is_a_saddle": true, "energy_kJ_per_mol": 40.4, "changing_bonds_ang": ["Si–Ge 2.78"]}, {"between": ["the reactants' complex", "an adduct"], "is_a_saddle": true, "energy_kJ_per_mol": 66.5, "changing_bonds_ang": ["Si–O 2.41"]}]}, "starts_in_the_search": 7999, "doubts": ["Some of these results are doubtful; see the notes after them."], "series": ["Si(OH)₃ bound to a larger piece of Si or SiGe, in which what changes is the group that leaves", "Si(OH)₃–Ge(GeH₃)₃ with each etchant"], "structures_ang": {"the separate cluster": ["O 1.835 0.129 2.386", "Si 1.412 -0.808 1.097", "O 2.801 -1.067 0.245", "O 0.969 -2.271 1.716", "Ge -0.301 0.174 -0.233", "Ge -1.154 -1.507 -1.780", "Ge -2.092 0.957 1.225", "Ge 0.640 2.048 -1.479", "H 1.132 0.455 2.970", "H 3.161 -0.338 -0.283", "H 0.544 -2.912 1.126", "H -0.046 -1.971 -2.749", "H -1.665 -2.742 -1.006", "H -2.322 -0.942 -2.615", "H -1.541 1.952 2.269", "H -2.741 -0.223 1.979", "H -3.189 1.670 0.407", "H -0.409 2.648 -2.439", "H 1.853 1.584 -2.315", "H 1.112 3.162 -0.521"], "the reactants' complex": ["O 2.571 0.235 0.508", "Si 1.319 -0.318 -0.420", "O 0.801 0.705 -1.541", "O 1.960 -1.699 -1.091", "Ge -0.487 -0.947 1.023", "Ge 0.240 -2.547 2.714", "Ge -2.297 -2.004 -0.240", "Ge -1.431 0.959 2.215", "O 0.501 -0.349 -3.876", "O 0.464 -1.742 -3.502", "O 1.104 3.285 -1.005", "O -1.831 1.303 -1.719", "O 2.043 2.731 1.499", "H 2.419 1.107 0.952", "H 0.644 0.113 -2.972", "H 1.523 -1.941 -1.934", "H 0.806 -3.831 2.063", "H 1.354 -1.956 3.610", "H -0.920 -2.976 3.642", "H -3.611 -1.195 -0.163", "H -2.601 -3.425 0.292", "H -1.938 -2.152 -1.738", "H -2.632 0.544 3.096", "H -0.388 1.624 3.145", "H -1.933 2.052 1.241", "H -0.471 -1.886 -3.259", "H 1.810 3.638 -1.566", "H 1.012 2.321 -1.268", "H -0.871 1.070 -1.616", "H -2.116 1.540 -0.824", "H 1.677 3.048 0.634", "H 1.281 2.693 2.098"], "saddle 1": ["O 2.208 0.464 0.452", "Si 1.076 0.945 -0.689", "O 1.725 0.160 -2.032", "O 1.195 2.470 -1.328", "Ge -1.078 -0.074 -0.474", "Ge -2.874 1.558 -0.733", "Ge -1.384 -1.147 1.698", "Ge -1.566 -1.802 -2.142", "O 0.162 2.070 1.075", "O 0.034 3.499 0.818", "O 2.375 -2.237 0.904", "O 1.752 1.577 3.032", "O 2.133 -2.612 -1.804", "H 2.121 0.824 1.361", "H 1.833 -0.814 -1.968", "H 0.817 3.147 -0.724", "H -2.857 2.198 -2.141", "H -4.265 0.910 -0.544", "H -2.775 2.717 0.289", "H -2.850 -1.592 1.915", "H -1.000 -0.223 2.875", "H -0.514 -2.422 1.817", "H -3.071 -2.168 -2.167", "H -1.189 -1.349 -3.573", "H -0.802 -3.123 -1.875", "H -0.923 3.602 0.665", "H 1.536 -2.468 1.333", "H 2.330 -1.255 0.790", "H 1.317 0.918 3.593", "H 1.039 1.871 2.372", "H 2.210 -2.594 -0.818", "H 1.285 -3.052 -1.975"], "intermediate 1": ["O 0.070 -2.286 -1.675", "Si 0.544 -0.645 -1.333", "O 2.107 -1.013 -0.766", "O 0.493 -0.234 -2.972", "Ge -1.202 -0.603 0.368", "Ge -3.443 -0.607 -0.601", "Ge -1.169 1.190 2.023", "Ge -1.056 -2.661 1.681", "O 0.720 1.085 -0.822", "O 1.763 1.840 -1.547", "O -1.358 2.660 -1.711", "O 3.378 2.267 0.603", "O 2.692 -0.128 1.734", "H 0.374 -2.608 -2.538", "H 2.317 -1.955 -0.848", "H 0.785 0.673 -3.148", "H -3.739 0.708 -1.364", "H -3.622 -1.763 -1.613", "H -4.551 -0.759 0.469", "H -2.253 0.988 3.113", "H 0.188 1.250 2.768", "H -1.404 2.588 1.408", "H -1.480 -3.907 0.867", "H 0.393 -2.911 2.166", "H -1.950 -2.623 2.945", "H 2.410 2.014 -0.813", "H -0.648 2.074 -1.354", "H -2.174 2.159 -1.562", "H 4.328 2.248 0.410", "H 3.196 1.423 1.089", "H 2.448 -0.501 0.849", "H 1.842 0.034 2.175"], "saddle 2": ["O -1.544 0.872 -0.545", "Si -0.122 0.564 -1.413", "O 0.463 1.909 -2.221", "O -0.942 -0.115 -2.734", "Ge 1.283 1.006 0.765", "Ge 0.464 -0.360 2.625", "Ge 0.929 3.315 1.543", "Ge 3.710 0.726 0.766", "O 0.894 -0.775 -1.099", "O 0.765 -2.011 -2.100", "O -2.680 -1.476 0.324", "O -3.491 -1.171 -2.463", "O -0.865 -3.397 -0.402", "H -1.443 1.434 0.237", "H 0.990 2.523 -1.689", "H -0.493 -0.948 -2.982", "H 0.617 -1.873 2.330", "H 1.180 -0.102 3.977", "H -1.045 -0.116 2.880", "H -0.581 3.626 1.716", "H 1.602 3.646 2.901", "H 1.468 4.353 0.524", "H 4.384 1.578 -0.339", "H 4.385 1.130 2.102", "H 4.113 -0.745 0.495", "H 0.192 -2.587 -1.527", "H -2.286 -0.596 0.109", "H -2.918 -1.435 1.262", "H -2.605 -0.751 -2.570", "H -3.512 -1.405 -1.519", "H -1.534 -2.728 -0.113", "H -1.378 -4.092 -0.840"], "the products' complex": ["O 0.118 0.939 -0.339", "Si 0.049 0.061 -1.747", "O -1.069 0.811 -2.706", "O 1.450 0.336 -2.604", "Ge 1.411 0.920 0.977", "Ge 2.640 -1.196 0.834", "Ge 0.227 1.162 3.099", "Ge 2.848 2.824 0.448", "O -0.237 -1.476 -1.456", "O -2.433 0.455 0.768", "O -1.231 -2.045 0.915", "O -3.579 0.074 -1.757", "O -2.532 -2.438 -2.311", "H -1.601 0.849 0.428", "H -2.007 0.640 -2.454", "H -3.300 0.216 -0.822", "H 3.888 -1.097 1.737", "H 1.789 -2.390 1.308", "H 3.108 -1.461 -0.612", "H 1.267 1.439 4.206", "H -0.761 2.344 3.044", "H -0.543 -0.123 3.460", "H 2.014 4.120 0.368", "H 3.929 3.000 1.533", "H 3.546 2.608 -0.911", "H -2.145 -0.469 0.955", "H -0.800 -1.839 0.024", "H -0.510 -1.976 1.558", "H -3.358 -0.871 -1.934", "H 2.225 -0.171 -2.321", "H -2.773 -3.138 -1.687", "H -1.628 -2.109 -2.001"]}, "notes_on_the_results": {"doubts": ["For the reactants' complex: a further imaginary mode of 115i cm⁻¹ remained, though it was pushed along that mode and relaxed again."]}, "run_times": ["search by a learned potential (OrbMol-v2) plus a model of solvation (32 atoms): 1,108 s on 32 vCPUs (Intel Xeon).", "convergence of saddles, with the descents to their ends, by B3LYP-D4 in C-PCM water, in PySCF, 7 runs (32 atoms): 1,618 to 2,605 s each on 16 vCPUs (AMD EPYC, Intel Xeon).", "relaxation of the lowest candidates by B3LYP-D4 in C-PCM water, in PySCF, 5 runs (32 atoms): 400 to 1,251 s each on 16 vCPUs (AMD EPYC, Intel Xeon).", "vibrations by B3LYP-D4 in C-PCM water, in PySCF, 5 runs (32 atoms): 1,434 to 1,782 s each on 32 vCPUs (AMD EPYC, Intel Xeon).", "def2-TZVPD single points in PySCF, in four functionals in SMD water, and in ωB97M-V also in C-PCM and a vacuum, 7 runs (32 atoms): 1,096 to 1,690 s each on 8 vCPUs (AMD EPYC, Intel Xeon).", "search by a learned potential (OrbMol-v2) plus a model of solvation, 3 runs (12 to 21 atoms): 256 to 329 s each on 16 vCPUs (AMD EPYC, Intel Xeon).", "relaxation of the lowest candidates by B3LYP-D4 in C-PCM water, in PySCF, 2 runs (20 to 21 atoms): 516 to 676 s each on 8 vCPUs (AMD EPYC).", "vibrations by B3LYP-D4 in C-PCM water, in PySCF, 2 runs (20 to 21 atoms): 898 to 907 s each on 16 vCPUs (AMD EPYC).", "relaxation of the lowest candidates by B3LYP-D4 in C-PCM water, in PySCF, 3 runs (3 to 12 atoms): 17 to 139 s each on 4 vCPUs (AMD EPYC).", "vibrations by B3LYP-D4 in C-PCM water, in PySCF, 3 runs (3 to 12 atoms): 7 to 170 s each on 4 vCPUs (AMD EPYC).", "search by a learned potential (OrbMol-v2) plus a model of solvation, 2 runs (3 to 4 atoms): 10 to 60 s each on 4 vCPUs (AMD EPYC).", "def2-TZVPD single points in PySCF, in four functionals in SMD water, and in ωB97M-V also in C-PCM and a vacuum, 5 runs (3 to 21 atoms): 18 to 1,052 s each on 4 vCPUs (AMD EPYC, Intel Xeon)."]}